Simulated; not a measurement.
{"formula": "CoRu5Ir6", "space_group": "Immm", "property": "relaxed structure and formation energy", "method": {"name": "r²SCAN", "program": "dft", "known_error": "On magnetic metals in our tests, it missed measured formation enthalpies by 0.08 eV per atom and volumes by 2% on average. Its competing phases and elements may have used any of our builds. Put on one zero, their energies agreed within 0.13 meV per atom in nine of ten, but about one magnetic run in fifty ended in another state."}, "notes": ["A learned potential took the relaxation's first steps, and DFT finished it. No distortion of lower symmetry was looked for, except any that an order of spins or orbitals brings, so the crystal may be unstable against one.", "The values with spin–orbit coupling rest on a further run, with no atom moved and the spins started along c. All the others leave it out.", "The hull is built from a list of measured and predicted phases of these elements, in the same method. Most of those were relaxed by a learned potential and then loosely by DFT, which in a few left the potential's cell as it was.", "In our tests the cohesive energies of 22 transition metals missed by 0.4 eV per atom on average, and a compound carries its elements' errors in proportion.", "The states at the Fermi level are averaged over about 0.1 eV.", "A label such as Ru1 counts that element's sites, in the structure's order.", "The formation energy is relative to ferromagnetic fcc Co (lower in r²SCAN than its usual form), hcp Ru and fcc Ir.", "Our list of phases has no other structure of this formula, so none was compared.", "r²SCAN puts the magnetic metals Cr, Fe and Co too low in energy beside many of their compounds, so one that has been made can seem unstable, most of all where that element is among its competing phases. In our tests, the formation energies of CoSb, Co₂P, Zr₂Co, HfCo₂, FeGe, FeSi and Cr₃Si lay about 0.1 to 0.2 eV per atom above measured ones, but those of Pt's alloys with Cr or Fe (CrPt₃, FePt, FePt₃ and Fe₃Pt) lay about as far below.", "r²SCAN can give a metal moments that are too large, or that the real one lacks, and can choose the wrong order."], "values": {"formation_energy_eV_per_atom": -0.006, "energy_above_hull_meV_per_atom": 40, "cohesive_energy_eV_per_atom": 6.59, "band_gap_eV": 0.0, "states_at_fermi_level_per_eV_per_atom": 0.88, "unenhanced_sommerfeld_coefficient_mJ_per_K2_per_mol_of_atoms": 2.07, "density_g_per_cm3": 17.36, "volume_Å3_per_atom": 13.69, "magnetic_order": "antiferromagnetic", "kind_of_order_is_decided_in_this_method": true, "net_moment_μB_per_formula_unit": 0.0, "formation_energy_with_spin_orbit_eV_per_atom": -0.012, "band_gap_with_spin_orbit_eV": 0.0, "states_at_fermi_level_with_spin_orbit_per_eV_per_atom": 0.91, "dimensions_of_bonding": 3, "is_polar": false, "nearest_neighbours_Å": {"Ru–Ru": 2.66, "Ru–Ir": 2.67, "Co–Ir": 2.68, "Ir–Ir": 2.68}, "neighbours": {"Co": "8 Ir (4 at 2.68 and 4 at 2.69 Å) and 4 Ru at 2.68 Å [cuboctahedron]", "Ru1": "8 Ir (4 at 2.68 and 4 at 2.69 Å) and 4 Ru at 2.71 Å [cuboctahedron]", "Ru2": "4 Ru (2 at 2.66 and 2 at 2.71 Å) and 8 Ir (2 at 2.67, 4 at 2.69 and 2 at 2.71 Å) [cuboctahedron]", "Ru3": "2 Ru at 2.66 Å, 8 Ir (4 at 2.68 and 4 at 2.69 Å) and 2 Co at 2.68 Å [cuboctahedron]", "Ir1": "4 Ir at 2.68 Å, 2 Co at 2.69 Å and 6 Ru (4 at 2.69 and 2 at 2.71 Å) [cuboctahedron]", "Ir2": "7 Ru (1 at 2.67, 3 at 2.68 and 3 at 2.69 Å), 4 Ir (2 at 2.68 and 2 at 2.69 Å) and 1 Co at 2.68 Å [cuboctahedron]"}, "shortest_distances_of_other_pairs_Å": {"Co–Co": 3.79}, "lowest_mixture_of_other_formulas": [{"formula": "RuIr", "space_group": "Pmma", "share_of_atoms": 0.792, "formation_energy_eV_per_atom": -0.052, "structure_is_from": "our own calculations"}, {"formula": "RuIr5", "space_group": "Cmmm", "share_of_atoms": 0.125, "formation_energy_eV_per_atom": -0.038, "structure_is_from": "Alexandria"}, {"formula": "Co", "share_of_atoms": 0.083}], "energy_above_that_mixture_meV_per_atom": 40}, "structure": {"cell": {"a": 3.793, "b": 7.605, "c": 11.389}, "sites": [["Co", "2a", 0, 0, 0], ["Ru", "2d", 0.5, 0, 0.5], ["Ru", "4i", 0, 0, 0.3305], ["Ru", "4j", 0.5, 0, 0.1669], ["Ir", "4h", 0, 0.2501, 0.5], ["Ir", "8l", 0, 0.2498, 0.1663]], "relaxed_in": "r²SCAN", "before_relaxation": {"source": "a calculated one from the Alexandria database", "space_group": "Immm", "cell": {"a": 3.823, "b": 7.646, "c": 11.489}, "sites": [["Co", "2a", 0, 0, 0], ["Ru", "2d", 0.5, 0, 0.5], ["Ru", "4i", 0, 0, 0.331], ["Ru", "4j", 0.5, 0, 0.167], ["Ir", "4h", 0, 0.2527, 0.5], ["Ir", "8l", 0, 0.2491, 0.1659]]}}, "run_times": {"relaxation_and_ground_state": ["The learned potential PET-OMat, first guess at the structure, which DFT may not use (12 atoms): 6 s on 4 vCPUs (AMD EPYC).", "r²SCAN single point, 3 runs (12 atoms): from 17 s (189 k-points, light settings) to 35 s (189 k-points, spin-polarised, light settings) on 4 vCPUs (Intel Xeon), summing to 75 s.", "r²SCAN single point, 7 runs (spin-polarised): from 10 s (12 atoms, 288 k-points, light settings) to 53 s (24 atoms, 160 k-points, light settings) on 16 vCPUs, summing to 3.7 min.", "r²SCAN relaxation, 4 runs (spin-polarised): from 32 s (12 atoms, 288 k-points, 5 steps) to 1.8 min (24 atoms, 144 k-points, 4 steps) on 16 vCPUs, summing to 4.3 min.", "r²SCAN single point with band energies (24 atoms, 270 k-points, bands at 120 k-points, spin-polarised): 2.0 min on 16 vCPUs (Intel Xeon).", "r²SCAN single point with density of states (24 atoms, 72 k-points, 576-point k-mesh for the density of states, spin-polarised): 32 s on 16 vCPUs (AMD EPYC).", "r²SCAN+SOC single point with density of states (24 atoms, 72 k-points, 576-point k-mesh for the density of states): 5.8 min on 16 vCPUs (Intel Xeon).", "Together these used 4.4 vCPU-hours."]}}